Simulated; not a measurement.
{"formula": "Sr2Ir4SnSb3", "space_group": "P-4m2", "property": "optical response and colour of a metal", "method": {"name": "r²SCAN", "program": "dft", "known_error": "In our tests on 21 metals, its reflectance near 633 nm missed the measured one by 4 percentage points in the median, but by 19 to 28 in copper, TiN and AuAl₂, and in an earlier test by 38 in VN."}, "notes": ["The spectrum is that of independent particles, without local fields or spin–orbit coupling. The free electrons' damping isn't calculated, but taken as 0.1 eV. The transitions between bands are smeared by 0.1 eV, and their lifetimes, which would smooth peaks and dips, are left out.", "A reflectance is a flat surface's at normal incidence, and the colour is that of its mirror reflection in daylight. They and ε are means over polarisations. The film is free-standing and has that mean ε, and the sunlight is AM1.5G. The sphere is far smaller than the wavelength, and a value for a range is a mean over photon energy.", "The lowest plasmon is taken as the first energy at which ε₁ rises through zero with an ε₂ under 2, or under 5 if that zero is sharp. The strongest peak of energy loss can lie far higher. Over 8 eV ε₁ often grazes zero, so the plasmon can be many eV wide, and another zero could have counted. Its energy hasn't been tested against measurement."], "values": {"unscreened_plasma_energy_of_free_electrons_eV": 3.47, "least_unscreened_plasma_energy_over_polarisations_eV": 1.86, "polarisation_of_plasmon_and_onset": "across c", "lowest_plasmon_eV": 15.96, "interband_onset_eV": null, "reflectance_percent": {"450 nm": 41, "550 nm": 48, "633 nm": 51, "650 nm": 52}, "permittivity_at_633_nm": {"ε1": -1.9, "ε2": 12}, "interband_ε2": {"0.5 eV": 59, "0.75 eV": 54, "1 eV": 32, "1.25 eV": 28, "1.5 eV": 20, "2 eV": 12, "3 eV": 7.1, "5 eV": 6.3}, "plasmonic_quality_−ε1/ε2_at_633_nm": 0.16, "colour_CIELAB": {"L*": 75, "a*": 0, "b*": 8, "C*": 8}, "sunlight_absorbed_by_an_opaque_piece_percent": 44, "daylight_through_a_10_nm_film_percent": 37, "width_of_hyperbolic_range_eV": 0.0, "absorption_of_a_small_sphere_in_water_um2_per_um3": {"400 to 700 nm": 24, "700 to 1350 nm": 6.2}, "mean_interband_ε2_from_800_to_2500_nm": 37}, "structure": {"cell": {"a": 4.481, "c": 10.921}, "sites": [["Sr", "2g", 0, 0.5, 0.2498], ["Ir", "1a", 0, 0, 0], ["Ir", "1b", 0.5, 0.5, 0], ["Ir", "2g", 0, 0.5, 0.6293], ["Sn", "1c", 0.5, 0.5, 0.5], ["Sb", "1d", 0, 0, 0.5], ["Sb", "2g", 0, 0.5, 0.867]], "relaxed_in": "r²SCAN", "starting_structure": "a calculated one from the Alexandria database"}, "ground_state": {"method": "r²SCAN", "program": "dft", "energy_above_hull_meV_per_atom": 16, "magnetic_order": "none"}, "notes_on_the_results": {"notes": ["The free electrons' plasma energy is 3.47 eV (4.0 across c and 1.9 along c). The plasmon is given for light polarised across c, where the crystal conducts best. That polarisation's ε₁ first rises through zero at 1.07 eV, but with an ε₂ of 21 that is too damped to count as a plasmon. The lowest zero that is sharp, or has little loss, is the plasmon at 15.96 eV.", "Up to 8 eV, the mean ε₂ of the transitions between bands has a local peak of 8.6 at 6.0 eV. For light polarised across c, the ε₂ of the transitions between bands is already over 1 at 0.3 eV, the lowest energy that is looked at, so no onset is given. A clear window, in which it stays under 1 just above the plasmon, is looked for only where the plasmon lies under 5 eV.", "At 633 nm, by axis, ε is 0.78 + 13i across c and −7.3 + 9.6i along c. Depending on the polarisation, it reflects 45% across c and 62% along c, a contrast of 17 points.", "Between 0.5 and 5 eV, a small sphere of it in water absorbs with its most prominent peak at 2.88 eV, where its cross-section for each volume is 33 μm² per μm³ and ε is −0.83 + 7.1i for the polarisation that absorbs most. By 5 eV that cross-section has risen further, to 40. The sphere's plasmon needs ε₁ near −3.5 and a small ε₂.", "From 6.66 eV to 7.90 eV, ε₁ is negative for one polarisation and positive for another, and that is the widest of several such stretches. But to count as hyperbolic it has to be larger in size than ε₂ in both, and no such range is 0.05 eV wide. Within that stretch it comes nearest at 7.60 eV, where ε is −0.61 + 6.5i across c and 2.3 + 7.0i along c."]}, "run_times": {"this_property": ["r²SCAN single point with independent-particle optics (10 atoms, 294 k-points, 147-point k-mesh for the optics, 169 bands, k·p interpolation between the k-points): 92 s on 4 vCPUs (AMD EPYC)."]}}